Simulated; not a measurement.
{"formula": "C30H28Cu2N6O12", "space_group": "P-1", "property": "electric field gradients and quadrupole couplings", "method": {"name": "r²SCAN+rVV10", "program": "dft", "known_error": "In our tests on 74 crystals, none a known magnet or with a U, 83 quadrupole couplings lay typically 10% from the measured ones, but small ones can be far off, and in four salts with nearly degenerate d orbitals Fe's Mössbauer splittings were mostly 1.6 to 3 times too large."}, "notes": ["The gradients are for atoms at rest. Vzz is the tensor's principal value of largest size. A coupling is the size of eQVzz/h, for the isotope's tabulated quadrupole moment Q (Stone, IAEA, INDC(NDS)-0833, 2021). A site's number counts its element's sites in the structure's order.", "The gradients are those of the magnetic state, whose order, uneven filling of the orbitals or slight distortion can give a site a gradient or an asymmetry that the structure's symmetry forbids. Where it makes a site's atoms differ, the largest is given. An NQR line leaves out the hyperfine field of that order, which would split it.", "Our tests had no ²H, and no ¹⁴N in a molecule. Where water or a CH₃, NH₃ or NH₄ group turns, a measured coupling is an average, and can be far smaller.", "The remaining notes are on the crystal's structure and ground state.", "r²SCAN binds monovalent Cu in oxides too weakly against divalent Cu and the metal, by about 0.1 eV for each Cu atom in our test against measurement. So it makes Cu₂O unstable against CuO and Cu, though the real one is stable.", "Without a U, the gap in r²SCAN+rVV10 of a compound with moments on an open d shell can be several times too narrow.", "r²SCAN+rVV10 can choose the wrong magnetic order, or give one to a crystal that really has none."], "caution": "Some of these results are doubtful; see the notes after them.", "values": {"sites": {"N1": {"Vzz_1e21_V_per_m2": -4.97, "asymmetry": 0.59, "isotope": "14N", "quadrupole_coupling_size_MHz": 2.46, "highest_NQR_line_MHz": 2.21}, "N2": {"Vzz_1e21_V_per_m2": -6.11, "asymmetry": 0.17, "isotope": "14N", "quadrupole_coupling_size_MHz": 3.02, "highest_NQR_line_MHz": 2.4}, "N3": {"Vzz_1e21_V_per_m2": -7.87, "asymmetry": 0.17, "isotope": "14N", "quadrupole_coupling_size_MHz": 3.89, "highest_NQR_line_MHz": 3.08}, "H1": {"Vzz_1e21_V_per_m2": 2.74, "asymmetry": 0.09, "isotope": "2H", "quadrupole_coupling_size_MHz": 0.189, "highest_NQR_line_MHz": 0.146}, "H2": {"Vzz_1e21_V_per_m2": 3.26, "asymmetry": 0.1, "isotope": "2H", "quadrupole_coupling_size_MHz": 0.225, "highest_NQR_line_MHz": 0.175}, "H3": {"Vzz_1e21_V_per_m2": 3.61, "asymmetry": 0.12, "isotope": "2H", "quadrupole_coupling_size_MHz": 0.25, "highest_NQR_line_MHz": 0.195}, "H4": {"Vzz_1e21_V_per_m2": 2.87, "asymmetry": 0.12, "isotope": "2H", "quadrupole_coupling_size_MHz": 0.198, "highest_NQR_line_MHz": 0.155}, "H5": {"Vzz_1e21_V_per_m2": 2.79, "asymmetry": 0.04, "isotope": "2H", "quadrupole_coupling_size_MHz": 0.193, "highest_NQR_line_MHz": 0.147}, "H6": {"Vzz_1e21_V_per_m2": 2.74, "asymmetry": 0.03, "isotope": "2H", "quadrupole_coupling_size_MHz": 0.189, "highest_NQR_line_MHz": 0.143}, "H7": {"Vzz_1e21_V_per_m2": 3.76, "asymmetry": 0.12, "isotope": "2H", "quadrupole_coupling_size_MHz": 0.26, "highest_NQR_line_MHz": 0.202}, "H8": {"Vzz_1e21_V_per_m2": 2.83, "asymmetry": 0.07, "isotope": "2H", "quadrupole_coupling_size_MHz": 0.195, "highest_NQR_line_MHz": 0.15}, "H9": {"Vzz_1e21_V_per_m2": 3.36, "asymmetry": 0.21, "isotope": "2H", "quadrupole_coupling_size_MHz": 0.232, "highest_NQR_line_MHz": 0.186}, "H10": {"Vzz_1e21_V_per_m2": 2.7, "asymmetry": 0.06, "isotope": "2H", "quadrupole_coupling_size_MHz": 0.187, "highest_NQR_line_MHz": 0.143}, "H11": {"Vzz_1e21_V_per_m2": 2.82, "asymmetry": 0.06, "isotope": "2H", "quadrupole_coupling_size_MHz": 0.195, "highest_NQR_line_MHz": 0.149}, "H12": {"Vzz_1e21_V_per_m2": 2.69, "asymmetry": 0.05, "isotope": "2H", "quadrupole_coupling_size_MHz": 0.186, "highest_NQR_line_MHz": 0.141}, "H13": {"Vzz_1e21_V_per_m2": 2.88, "asymmetry": 0.05, "isotope": "2H", "quadrupole_coupling_size_MHz": 0.199, "highest_NQR_line_MHz": 0.152}, "H14": {"Vzz_1e21_V_per_m2": 2.64, "asymmetry": 0.05, "isotope": "2H", "quadrupole_coupling_size_MHz": 0.182, "highest_NQR_line_MHz": 0.139}, "Cu": {"Vzz_1e21_V_per_m2": -12.6, "asymmetry": 0.69, "Vzz_axis": "at 70° to its shortest bond (to O)", "isotope": "63Cu", "quadrupole_coupling_size_MHz": 67.1, "highest_NQR_line_MHz": 36.1}, "C1": {"Vzz_1e21_V_per_m2": 2.57, "asymmetry": 0.3}, "C2": {"Vzz_1e21_V_per_m2": 2.94, "asymmetry": 0.89}, "C3": {"Vzz_1e21_V_per_m2": 3.22, "asymmetry": 0.4}, "C4": {"Vzz_1e21_V_per_m2": 4.13, "asymmetry": 0.13}, "C5": {"Vzz_1e21_V_per_m2": 3.59, "asymmetry": 0.42}, "C6": {"Vzz_1e21_V_per_m2": 3.17, "asymmetry": 0.14}, "C7": {"Vzz_1e21_V_per_m2": 3.09, "asymmetry": 0.86}, "C8": {"Vzz_1e21_V_per_m2": -2.89, "asymmetry": 0.38}, "C9": {"Vzz_1e21_V_per_m2": 3.11, "asymmetry": 0.14}, "C10": {"Vzz_1e21_V_per_m2": 2.52, "asymmetry": 0.1}, "C11": {"Vzz_1e21_V_per_m2": 2.46, "asymmetry": 0.47}, "C12": {"Vzz_1e21_V_per_m2": 3.75, "asymmetry": 0.41}, "C13": {"Vzz_1e21_V_per_m2": 2.89, "asymmetry": 0.43}, "C14": {"Vzz_1e21_V_per_m2": 2.72, "asymmetry": 0.1}, "C15": {"Vzz_1e21_V_per_m2": 2.37, "asymmetry": 0.48}, "O1": {"Vzz_1e21_V_per_m2": -14.5, "asymmetry": 0.27, "isotope": "17O", "quadrupole_coupling_size_MHz": 8.96, "highest_NQR_line_MHz": 2.65}, "O2": {"Vzz_1e21_V_per_m2": -12.8, "asymmetry": 0.52, "isotope": "17O", "quadrupole_coupling_size_MHz": 7.91, "highest_NQR_line_MHz": 2.27}, "O3": {"Vzz_1e21_V_per_m2": -14.3, "asymmetry": 0.79, "isotope": "17O", "quadrupole_coupling_size_MHz": 8.87, "highest_NQR_line_MHz": 2.43}, "O4": {"Vzz_1e21_V_per_m2": 9.89, "asymmetry": 0.82, "isotope": "17O", "quadrupole_coupling_size_MHz": 6.12, "highest_NQR_line_MHz": 1.67}, "O5": {"Vzz_1e21_V_per_m2": 10.4, "asymmetry": 0.85, "isotope": "17O", "quadrupole_coupling_size_MHz": 6.43, "highest_NQR_line_MHz": 1.74}, "O6": {"Vzz_1e21_V_per_m2": -13.6, "asymmetry": 0.41, "isotope": "17O", "quadrupole_coupling_size_MHz": 8.42, "highest_NQR_line_MHz": 2.45}}}, "structure": {"cell": {"a": 6.765, "b": 10.005, "c": 10.983, "alpha": 104.44, "beta": 100.07, "gamma": 98.7}, "sites": [["N", "2i", 0.1326, 0.2196, 0.4625], ["N", "2i", 0.1759, 0.336, 0.8444], ["N", "2i", 0.2602, 0.9018, 0.0218], ["H", "2i", -0.0009, 0.138, 0.8142], ["H", "2i", 0.0274, 0.127, 0.4361], ["H", "2i", 0.1149, 0.5942, 0.3642], ["H", "2i", 0.0634, 0.2932, 0.4306], ["H", "2i", 0.1481, 0.406, 0.2019], ["H", "2i", 0.199, 0.8444, 0.7136], ["H", "2i", 0.2594, 0.7196, 0.3369], ["H", "2i", 0.2635, 0.9793, 0.3953], ["H", "2i", 0.3025, 0.8675, 0.1002], ["H", "2i", 0.3385, 0.5937, 0.1236], ["H", "2i", 0.3429, 0.538, 0.8896], ["H", "2i", 0.3235, 0.0397, 0.9169], ["H", "2i", 0.3908, 0.4186, 0.4152], ["H", "2i", 0.4141, 0.1126, 0.0858], ["Cu", "2i", 0.1825, 0.2823, 0.6582], ["C", "2i", 0.0521, 0.2622, 0.0122], ["C", "2i", 0.068, 0.2387, 0.8849], ["C", "2i", 0.0698, 0.8493, 0.9473], ["C", "2i", 0.1557, 0.3892, 0.1017], ["C", "2i", 0.2447, 0.5737, 0.6556], ["C", "2i", 0.2593, 0.4918, 0.0582], ["C", "2i", 0.2637, 0.4617, 0.9284], ["C", "2i", 0.3081, 0.2011, 0.4111], ["C", "2i", 0.3354, 0.8311, 0.677], ["C", "2i", 0.36, 0.0693, 0.3821], ["C", "2i", 0.3887, 0.6998, 0.6492], ["C", "2i", 0.4019, 0.0864, 0.6859], ["C", "2i", 0.3961, 0.0184, 0.005], ["C", "2i", 0.4318, 0.3161, 0.3934], ["C", "2i", 0.461, 0.9461, 0.6614], ["O", "2i", -0.0011, 0.8865, 0.8531], ["O", "2i", 0.0596, 0.5778, 0.6521], ["O", "2i", 0.152, 0.6965, 0.3813], ["O", "2i", 0.2099, 0.0855, 0.6549], ["O", "2i", 0.3252, 0.4679, 0.6627], ["O", "2i", 0.4616, 0.8037, 0.2674]], "relaxed_in": "r²SCAN+rVV10", "starting_structure": "a measured one from the Crystallography Open Database"}, "ground_state": {"method": "r²SCAN+rVV10", "program": "dft", "energy_above_hull_meV_per_atom": 185, "magnetic_order": "antiferromagnetic"}, "notes_on_the_results": {"notes": ["By Löwdin's projections, Cu's d orbitals hold 9.33 electrons, and dxy + dx²−y² − (dxz + dyz)/2 − dz² is −0.56, with z along the axis of Vzz. These counts move charge from anions to cations, so they compare only between sites with like neighbours, and to about 0.03 electron. A positive imbalance makes Vzz more positive, but uneven p orbitals, which aren't counted, often outweigh it.", "Where the asymmetry is near 1, Vzz's sign and axis say little."]}, "run_times": {"this_property": ["r²SCAN+rVV10 single point with electric field gradients (78 atoms, 60 k-points, spin-polarised): 4.2 min on 16 vCPUs (AMD EPYC).", "r²SCAN+rVV10 single point (78 atoms, 60 k-points, spin-polarised): 4.4 min on 16 vCPUs (AMD EPYC).", "Together these used 2.3 vCPU-hours."]}}